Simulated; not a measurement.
{"formula": "Na2Li2MoO4", "space_group": "P-1", "property": "Bader charges", "method": {"name": "r²SCAN+U (U = 2.7 eV on Mo), with Bader's analysis of the density", "program": "our DFT code", "known_error": "In our tests on over 100 crystals, our DFT code's and VASP's mean charges of an element differed by 0.01 e in the median, and by about 0.3 e at most, in perchlorates, where our DFT code's match a calculation with all the electrons."}, "notes": ["Sites are numbered by element in the order of the structure's list, and are given only where an element's atoms differ by 0.05 e or more.", "A Bader charge is not an oxidation state: in a salt it's usually smaller, and in an alloy it also counts how the atoms share the space.", "Our own script averages the atoms' charges, and gives any maximum of the density on a bond between two like atoms of a non-metal or metalloid to those atoms.", "The remaining notes are on the crystal's structure and ground state.", "The crystal's structure is within 0.1 Å of space group C2/m.", "The gap in r²SCAN+U may be too narrow, but a U on Mo or W can also open a gap in a crystal that is really a metal.", "r²SCAN+U can choose the wrong magnetic order, or give one to a crystal that really has none.", "With a U, an order of the d orbitals can distort a crystal far more than it really does."], "caution": "The crystal's structure or ground state is in some doubt; see the notes after the results.", "values": {"mean_charges_e": {"Na": 0.86, "Li": 0.88, "Mo": 2.25, "O": -1.43}, "charges_of_unlike_sites_e": {"O1": -1.47, "O2": -1.39}, "mean_basin_volumes_Å3": {"Na": 8.8, "Li": 2.9, "Mo": 11.0, "O": 17.0}}, "structure": {"cell": {"a": 3.155, "b": 5.622, "c": 6.254, "alpha": 92.16, "beta": 104.07, "gamma": 105.69}, "sites": [["Na", "2i", 0.3949, 0.5624, 0.2131], ["Li", "2i", 0.2747, 0.9283, 0.6194], ["Mo", "1a", 0, 0, 0], ["O", "2i", 0.0903, 0.8747, 0.3007], ["O", "2i", 0.3073, 0.76, 0.8852]], "relaxed_in": "r²SCAN+U (U = 2.7 eV on Mo)", "starting_structure": "a calculated one from the Alexandria database"}, "ground_state": {"method": "r²SCAN+U", "program": "our DFT code", "energy_above_hull_meV_per_atom": 16, "magnetic_order": "antiferromagnetic"}, "notes_on_the_results": {"notes": ["The remaining notes are on the crystal's structure and ground state.", "The crystal's relaxation began in space group C2/m with 9 atoms in the primitive cell, and didn't keep that symmetry.", "Against the structure on which the magnetic orders were first compared, the lowest one's relaxation strains the crystal by up to 1.2%.", "A U works against bonds between atoms of Mo or W, and favours moments in their place. In this crystal, atoms of Mo or W have moments, and their polyhedra share edges or faces. Not all such neighbours really bond. But if these do, their moments, their couplings and the gap may be false, and a form with shorter bonds may be more stable. An oxide may also seem much more stable than it is: of 36 with such moments, the U lowered the energy above the hull in 28, and by over 100 meV per atom in 11."]}, "run_times": {"this_property": ["Our DFT code, r²SCAN+U single point with Bader charges (18 atoms, 216 k-points, spin-polarised): 33 s on 16 vCPUs (Intel Xeon)."]}}